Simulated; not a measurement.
{"formula": "Sr2AgGe3", "space_group": "Fmmm", "property": "relaxed structure and formation energy", "method": {"name": "r²SCAN", "program": "dft", "known_error": "On alloys and other crystals with few anions or none in our tests, it missed measured formation enthalpies by 0.05 eV per atom and volumes by 1.5% on average. Its competing phases and elements may have used any of our builds. Put on one zero, their energies agreed within 0.13 meV per atom in nine of ten, but about one magnetic run in fifty ended in another state."}, "notes": ["A learned potential took the relaxation's first steps, and DFT finished it. No distortion of lower symmetry was looked for, except any that an order of spins or orbitals brings, so the crystal may be unstable against one.", "The hull is built from a list of measured and predicted phases of these elements, in the same method. Most of those were relaxed by a learned potential and then loosely by DFT, which in a few left the potential's cell as it was.", "In our tests the cohesive energies of 22 transition metals missed by 0.4 eV per atom on average, and a compound carries its elements' errors in proportion.", "The states at the Fermi level are averaged over about 0.1 eV.", "A label such as Sr1 counts that element's sites, in the structure's order.", "The formation energy is relative to fcc Sr (ferromagnetic in r²SCAN, unlike the real metal; the moments lower that metal by about 8 meV per Sr atom), fcc Ag and diamond Ge.", "Our list of phases has no other structure of this formula, so none was compared."], "values": {"formation_energy_eV_per_atom": -0.6, "energy_above_hull_meV_per_atom": 0, "cohesive_energy_eV_per_atom": 3.62, "band_gap_eV": 0.0, "states_at_fermi_level_per_eV_per_atom": 0.14, "unenhanced_sommerfeld_coefficient_mJ_per_K2_per_mol_of_atoms": 0.33, "density_g_per_cm3": 5.49, "volume_Å3_per_atom": 25.25, "magnetic_order": "none", "dimensions_of_bonding": 3, "is_polar": false, "nearest_neighbours_Å": {"Ge–Ge": 2.46, "Ag–Ge": 2.54, "Sr–Ge": 3.36, "Sr–Ag": 3.42}, "neighbours": {"Sr1": "4 Ag at 3.42 Å and 8 Ge at 3.43 Å", "Sr2": "10 Ge (2 at 3.36, 4 at 3.37 and 4 at 3.45 Å) and 2 Ag at 3.43 Å", "Ag": "3 Ge (2 at 2.54 and 1 at 2.55 Å) and 6 Sr (4 at 3.42 and 2 at 3.43 Å)", "Ge1": "2 Ge at 2.48 Å, 1 Ag at 2.55 Å and 6 Sr (2 at 3.36 and 4 at 3.43 Å)", "Ge2": "2 Ge at 2.46 and 2.48 Å, 1 Ag at 2.54 Å and 6 Sr (2 at 3.37, 2 at 3.43 and 2 at 3.45 Å)"}, "lowest_mixture_of_other_formulas": [{"formula": "Sr3Ag2Ge4", "space_group": "C2/m", "share_of_atoms": 0.75, "formation_energy_eV_per_atom": -0.543, "structure_is_from": "Alexandria"}, {"formula": "SrGe2", "space_group": "P-3m1", "share_of_atoms": 0.25, "formation_energy_eV_per_atom": -0.572, "structure_is_from": "the Materials Project"}], "energy_above_that_mixture_meV_per_atom": -50}, "structure": {"cell": {"a": 8.702, "b": 9.263, "c": 15.034}, "sites": [["Sr", "8f", 0.25, 0.25, 0.25], ["Sr", "8h", 0, 0.246, 0], ["Ag", "8i", 0, 0, 0.3337], ["Ge", "8i", 0, 0, 0.164], ["Ge", "16n", 0.2471, 0, 0.0819]], "relaxed_in": "r²SCAN", "before_relaxation": {"source": "a calculated one, made by putting other elements into a structure from the Materials Project or the Crystallography Open Database and relaxing it with the learned potential PET-OMat", "space_group": "Fmmm", "cell": {"a": 8.807, "b": 9.273, "c": 15.193}, "sites": [["Sr", "8f", 0.25, 0.25, 0.25], ["Sr", "8h", 0, 0.2453, 0], ["Ag", "8i", 0, 0, 0.3344], ["Ge", "8i", 0, 0, 0.165], ["Ge", "16n", 0.2471, 0, 0.0822]]}}, "notes_on_the_results": {"notes": ["The relaxed crystal is itself among the listed phases, one from OQMD.", "No moments survive from a start with parallel spins.", "Its electrons could fill whole bands, but these overlap the next by at least 0.90 eV."]}, "run_times": {"relaxation_and_ground_state": ["r²SCAN single point, 3 runs (12 atoms): from 15 s (32 k-points, spin-polarised) to 27 s (128 k-points, spin-polarised, light settings) on 4 vCPUs (AMD EPYC), summing to 57 s.", "r²SCAN single point (12 atoms, 288 k-points): 12 s on 16 vCPUs (AMD EPYC).", "r²SCAN relaxation (12 atoms, 147 k-points, 4 steps): 13 s on 16 vCPUs (AMD EPYC).", "r²SCAN single point with band energies (12 atoms, 144 k-points, bands at 137 k-points): 13 s on 16 vCPUs (AMD EPYC).", "Together these used 14 vCPU-minutes."]}}